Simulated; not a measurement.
{"formula": "CsK2OsBr8", "space_group": "P2/m", "property": "orbital make-up of the electronic states", "method": {"name": "r²SCAN+rVV10, with Löwdin's projections of the states", "program": "our DFT code", "known_error": "In our tests on 61 crystals, our DFT code and VASP agreed within 0.05 eV on a centre and 1 point on a share nine times in ten, but another choice of orbitals often changes a share by 10 to 60% of itself, and typically moves a centre by 0.1 eV, or by 0.3 for an early metal's d and 0.7 for a metal's p."}, "notes": ["Our DFT code projects the states on free atoms' orbitals, made orthogonal by Löwdin's method, and our own script averages over energy, so counts and shares are approximate.", "A shell's centre is the mean energy of the middle 80% of its filled states, over all its element's atoms, and its marks are the means around their 10% and 90% points. Its count includes its share of the bonds, so a formally empty shell has one too.", "Energies are from the Fermi level, and states are counted down to −12 eV, or −17 for Cs 5p, K 3p and Br 4p. A shell may have gaps between its marks, so its centre is a mean and needn't be a level. Weight in a distant band can pull a mark far out, and the centre too.", "Densities of states are of both spins, and are converged to about 5%, except beside narrow peaks and in dips. Those at the Fermi level are averaged over about 0.1 eV, so beside a steep edge they take in its tail.", "The empty d shells of Cs and K aren't projected on, though those of Ca, Sr and Ba are. So the other atoms' figures take in part of that weight, and can read up to about a fifth higher than they would beside one of those three.", "The rest of the states lies in shells that aren't named, such as most elements' outer s, or in no orbital, as between the atoms. Most metals' empty p shells aren't projected on, so their neighbours' counts and shares take in part of that weight.", "These states are calculated without spin–orbit coupling, which would split Br 4p, Cs 5p and Os 5d.", "The remaining notes are on the crystal's structure and ground state.", "Without a U, r²SCAN+rVV10 can turn an insulating oxide or halide with moments into a metal.", "The magnetic orders were compared without spin–orbit coupling, which is strong on Os, and can change which is lowest.", "r²SCAN+rVV10 can give a metal moments that are too large, or that the real one lacks, and can choose the wrong order."], "structure": {"cell": {"a": 5.997, "b": 7.016, "c": 9.397, "beta": 107.36}, "sites": [["Cs", "1a", 0, 0, 0], ["K", "2n", 0.3367, 0.5, 0.6852], ["Os", "1c", 0, 0, 0.5], ["Br", "2m", 0.3513, 0, 0.727], ["Br", "2n", 0.2485, 0.5, 0.0051], ["Br", "4o", 0.1711, 0.2489, 0.3757]], "relaxed_in": "r²SCAN+rVV10", "starting_structure": "a calculated one from the Alexandria database"}, "values": {"filled_shells": {"Cs 5p": {"electrons_per_atom": 6.0, "centre_eV": -7.74, "lower_mark_eV": -7.8, "upper_mark_eV": -7.6}, "K 3p": {"electrons_per_atom": 6.0, "centre_eV": -13.08, "lower_mark_eV": -13.1, "upper_mark_eV": -13.0}, "Os 5d": {"electrons_per_atom": 6.3, "centre_eV": -3.3, "lower_mark_eV": -5.0, "upper_mark_eV": -0.4}, "Br 4p": {"electrons_per_atom": 5.4, "centre_eV": -2.62, "lower_mark_eV": -4.7, "upper_mark_eV": -1.3}}, "states_at_the_fermi_level_per_eV_per_atom": 0.13, "mean_states_per_eV_per_atom_in_ranges_from_the_fermi_level": {"−1.5 to 0 eV": null, "−0.3 to 0 eV": 0.3, "0 to 0.3 eV": null, "0 to 1.5 eV": 0.17}, "shares_at_the_fermi_level_percent": {"Br 4p": 51, "Os 5d": 46, "the rest": 2}, "states_at_the_fermi_level_per_eV_per_atom_of_its_element": {"Os 5d": 0.73, "Br 4p": 0.1}}, "ground_state": {"method": "r²SCAN+rVV10", "program": "our DFT code", "energy_above_hull_meV_per_atom": 44, "magnetic_order": "ferrimagnetic", "kind_of_order_is_decided_in_this_method": false}, "notes_on_the_results": {"notes": ["No value is given for the mean density of states from −1.5 to 0 eV or from 0 to 0.3 eV, since the k-mesh may be too coarse for them.", "Within 1.5 eV of the Fermi level the density of states, per eV and atom and averaged over about 0.1 eV, is highest (1.86) at the lower end of that range. Within 1.5 eV of the Fermi level it is lowest (0.000) at the upper end of that range."]}, "run_times": {"this_property": ["Our DFT code, r²SCAN+rVV10 single point with density of states (24 atoms, 4×4×4 k-mesh, 8×8×8 k-mesh for the density of states, spin-polarised): 9.2 min on 16 vCPUs (Intel Xeon)."]}}